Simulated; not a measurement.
{"formula": "Zr2NiZn16", "space_group": "R3m", "property": "plasma frequency and Fermi velocity", "method": {"name": "r²SCAN", "program": "The DFT code and BoltzTraP2 26.3.1", "known_error": "In our tests on 28 metals, its plasma frequencies missed the measured ones by 13% in the median and were mostly too high, most of all in the magnets Fe and FeSn, at 1.7 and 2.6 times the measured."}, "notes": ["BoltzTraP2 interpolated the bands from 663 irreducible k-points. The sums over the Fermi surface are at 300 K, without spin–orbit coupling. The plasma frequency is Drude's, unscreened. All electrons are taken to have one mean free path λ, which isn't calculated. Correlations that make electrons heavier are left out."], "structure": {"cell": {"a": 8.65, "c": 12.718}, "sites": [["Zr", "3a", 0, 0, 0], ["Zr", "3a", 0, 0, 0.3366], ["Ni", "3a", 0, 0, 0.5625], ["Zn", "3a", 0, 0, 0.7631], ["Zn", "9b", 0.1626, 0.8374, 0.498], ["Zn", "9b", 0.1641, 0.8359, 0.1486], ["Zn", "9b", 0.173, 0.827, 0.8483], ["Zn", "18c", 0.0387, 0.3718, 0.3306]], "relaxed_in": "r²SCAN", "starting_structure": "a calculated one from the Alexandria database"}, "values": {"plasma_frequency_eV": 3.65, "rms_fermi_velocity_1e5_m_per_s": 5.05, "resistivity_times_mean_free_path_1e-16_ohm_m2": 19.8, "lowest_plasma_frequency_eV": 3.63, "highest_plasma_frequency_eV": 3.65, "resistivity_times_mean_free_path_along_best_axis_1e-16_ohm_m2": 19.3, "resistivity_times_mean_free_path_along_worst_axis_1e-16_ohm_m2": 21.0}, "ground_state": {"method": "r²SCAN", "program": "dft", "energy_above_hull_meV_per_atom": 32, "magnetic_order": "none"}, "notes_on_the_results": {"notes": ["The plasma frequency is 3.65 eV in the ab plane and 3.63 along c, with a root mean square of 3.65. On their own k-mesh, these sums have 0.29 states per eV and atom at the Fermi level.", "The resistivity times λ is 19.3 × 10⁻¹⁶ Ω m² in the ab plane and 21.0 along c, with a harmonic mean of 19.8."]}, "run_times": {"this_property": ["r²SCAN single point with band energies, 7 runs (19 atoms, 175 k-points): from 17 s (bands at 44 k-points) to 2.2 min (bands at 320 k-points) on 16 vCPUs, summing to 8.6 min.", "BoltzTraP2, band interpolation and Boltzmann transport, 4 runs (19 atoms): from 3 s (5 bands, 44 irreducible k-points) to 5 s (6 bands, 663 irreducible k-points) on 4 vCPUs (Intel Xeon), summing to 15 s.", "Together these used 2.3 vCPU-hours."]}}